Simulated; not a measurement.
{"title": "HF splitting its H–F bond, from starts over YF₂ and O, on fluorinated bixbyite Y₂O₃(111), with 9.3 F per nm², at site 2", "sort": "a cation's further halogenation", "process": "chemical etching, by neutral molecules or atoms in a vacuum, with no ions, light or solvent", "equation": "*YF₂ + HF(g) → *YF₂–F + H (on 1 O)", "notation": "A star marks an atom that is bound to the rest of the solid, a dot a dangling bond, and (g) one molecule or atom in the gas. A cation is written with every halogen that touches it, shared ones included, and without its other anions, so that isn't its valence.", "surface": "fluorinated bixbyite Y₂O₃(111), with 9.3 F per nm².", "molecules": ["HF, hydrogen fluoride"], "series": [{"series": "A molecule parts over two of the surface's atoms (the proton's relay: none; the surface: fluorinated bixbyite Y₂O₃(111), with 9.3 F per nm²; the site: 2; the cation's halogens: F₂; the atoms to which its halves are drawn: Y and O)", "what_changes": "the etchant", "here": "HF"}, {"series": "A molecule parts over two of the surface's atoms (the etchant: HF; the surface: fluorinated bixbyite Y₂O₃(111), with 9.3 F per nm²; the site: 2; the cation's halogens: F₂; the atoms to which its halves are drawn: Y and O)", "what_changes": "the proton's relay", "here": "none"}, {"series": "A molecule parts over two of the surface's atoms (the etchant: HF; the proton's relay: none; the cation's halogens: F₂; the atoms to which its halves are drawn: a cation and O)", "what_changes": "the surface and its site", "here": "fluorinated bixbyite Y₂O₃(111), with 9.3 F per nm²; site 2, Y and O"}], "method": {"slab": "The slab was cut from the bulk crystal, with 3 trilayers, of which the lowest is held. Some of the top layer's O were each exchanged for two F, at places that were sought with the learned potential PET-MAD and ranked in r²SCAN+rVV10. That layer is a disordered oxyfluoride, with one F in six below the plane of its Y, and one in the next trilayer. Its back is bare and relaxed. For this record DFT relaxed all but the 40 held atoms of the slab's 129 (Y₄₈O₆₃F₁₈), in a periodic cell of 14.97 by 14.97 Å at 120° (1.94 nm²) that is 25 Å high. The cell's sides and the held atoms' places were set beforehand, with our DFT code, another plane-wave PAW code.", "dft": "Plane-wave PAW DFT in VASP 6.6.1, with a cutoff of 500 eV, the Γ point alone, Gaussian smearing of 0.01 eV and a dipole correction. Each gas is one molecule in a box, at the same cutoff. The PAW datasets are VASP's F_GW_new, H_GW, O_GW_new and Y_sv, whose projectors are applied in real space on slabs. Structures were converged on r²SCAN+rVV10's own forces, to 0.03 eV/Å unless a doubt says otherwise, by our optimiser, in which a learned potential only chooses the next point. Each energy is then a single point from a fresh start, with its total moment held at a whole number. Where a closed shell on a slab had orbitals that polarise easily, or a narrow gap, a start with opposed moments was tried too, and a triplet if that won, if the gap was narrow or, in r²SCAN+rVV10, if one atom had filled and empty levels close together. A molecule with a small gap was tried at other total moments. Other methods began from r²SCAN+rVV10's moments, and on a slab kept an open shell's total. The lowest state is given, and that search can miss a lower one. The values in HSE06-D3(BJ), rev-vdW-DF2 and RPBE are such single points on r²SCAN+rVV10's structures, and not those methods' own minima or saddles. RPBE has no dispersion term, so can put a state that dispersion binds, as it does a large adsorbed molecule, far too high. Short launches in RPBE start each run, seed its spins, and print the charges of r²SCAN+rVV10's orbitals, which they then hold still. Their energies and forces, of which VASP can warn, aren't used. HSE06's exact exchange is on VASP's coarser grid (PRECFOCK = Fast), which by an estimate puts about 1% of such cases off by 0.02 to 0.05 eV, or over 10% of a small value.", "search": "Paths were searched with the potential PET-MAD (PET-MAD-S 1.6, learned from r²SCAN without spin), with D3(BJ) added. From 4 choices of reacting atoms it relaxed 98 poses with the bonds half made, tried to climb from 8 of them to saddles, and drove the bonds from 10 other starts, and found 11 paths, repeats included. One of the lowest paths was then tried in DFT. A lower path, or another reaction altogether, may exist. Any barrier between the gas and the path's start wasn't searched for in DFT. Beside those counts, a second search from 24 new starts, with another learned potential, offered DFT two further paths.", "zero_point_terms": "They are harmonic, from the vibrations of 11 atoms at and around the reacting bonds, with all the others held. DFT's are from central differences of 0.03 Å, which soften the turning of an X–H, so that a free H₂'s or HF's reads up to about 200i cm⁻¹. "}, "known_errors": ["This sort of step hasn't been checked against measurements. Where 17 saddles from the same search were set against experiments, mostly for small molecules on silicon and metals, r²SCAN+rVV10's energy from the gas was off by 0.38 eV on average (70% of their mean size), and too low in 16. These checks, and any counts of repeated searches, are from calculations in our DFT code, another code. The quickest 26 of 28 steps that were searched afresh in both codes had the same sort of outcome, though in one a search found only a part of the path. Their r²SCAN+rVV10 barriers and other energies differed by a mean 0.018 eV (under 2%), and by at most 0.05 eV but for two reaction energies (0.13 and 0.28 eV), whose searches probably found different products. The other 2 weren't compared.", "In a random 44 steps with a whole barrier, a harder search from another seed moved that by a mean 0.04 eV (3%), and lowered no highest saddle by over 0.05 eV, but in two it found only a barrier 0.3 or 0.5 eV (5 or 48%) higher. Of eight with a partial or stray path, it lowered one by 1.05 eV (75% of those barriers' mean). Of 11 with no barrier, it gave a saddle in one. ", "Energies are electronic ones, extrapolated to no smearing, with no zero-point, thermal or entropy terms and no spin–orbit coupling. They hold for this slab and coverage, and the slab's size wasn't varied for this case."], "doubts": ["Some of these results are doubtful; see the notes after them."], "reacting_bonds": {"mechanism_searched": "The molecule's F goes to Y. Its H is drawn towards O, but may end elsewhere.", "site_and_mechanism": "over two bonded atoms", "bonds_to_form": ["Y105–F130"], "bonds_to_break": ["F130–H131"], "pairs_that_the_search_drew_together": ["O119–H131"], "bonds_free_to_break_or_stay": ["Y105–O119"]}, "outcome": "No barrier was found along this path. DFT followed it downhill to the reacted state. It starts 0.21 eV below the reactants apart, with the gas's nearest atom 2.7 Å from one of the surface's. The gas can also stay whole, as the adsorbed complex, and the barrier from that is unknown.", "values": [{"quantity": "barrier from the path's start to its end", "definition": "No saddle was found, in r²SCAN+rVV10. The other methods didn't test that.", "eV": {"r²SCAN+rVV10": 0.0}}, {"quantity": "adsorption energy", "definition": "The energy of the adsorbed complex less that of the reactants apart. It's negative where the gas binds, before it reacts. Only places near the reacting sites were searched.", "eV": {"r²SCAN+rVV10": -0.9, "HSE06-D3(BJ)": -0.8, "rev-vdW-DF2": -0.78, "RPBE": -0.46}, "agreement": "The slab's 3 methods with dispersion agree on the sign, and span 0.12 eV, or 13% of r²SCAN+rVV10's value. RPBE, without dispersion, has the same sign as r²SCAN+rVV10.", "zero_point_term_to_add_eV": {"r²SCAN+rVV10": 0.09}}, {"quantity": "reaction energy", "definition": "The energy of the path's end less that of the reactants apart. It's negative where the step releases energy. The product is the minimum in which this path ends, and may not be the lowest.", "eV": {"r²SCAN+rVV10": -1.62, "HSE06-D3(BJ)": -1.53, "rev-vdW-DF2": -1.43, "RPBE": -1.01}, "agreement": "The slab's 3 methods with dispersion agree on the sign, and span 0.19 eV, or 12% of r²SCAN+rVV10's value. RPBE, without dispersion, has the same sign as r²SCAN+rVV10.", "zero_point_term_to_add_eV": {"r²SCAN+rVV10": 0.1}}], "notes": ["A separate search over sites and conformers found no product of this equation alone that lies more than 0.05 eV below this path's."], "states": {"about": "All of these are r²SCAN+rVV10's, unless a key names another method. An atom's number is its place in the cell, and a bonded neighbour is any atom within about 1.3 times the sum of the covalent radii, which at a saddle can be a mere contact. Energies count from the surface before the step, with any arriving gas far away. Stiff vibrations are the harmonic ones above 1300 cm⁻¹, of the atoms around the reacting bonds alone. A slab's gap and edges are those of the whole thin slab at its k-points, surface states and underside included, so they aren't the material's own. Where a molecule has no bound empty level, its LUMO is a state of its box. The dipole is the whole cell's, and is positive where its positive end is on top. Bader's charges are from VASP's smooth valence density, in basins that critic2 found, and in tests lay up to 0.23 e from those of our DFT code (about 6% of Si's, and 10% of H's). ", "in_order": [{"state": "the surface before the step", "is": "a minimum", "lengths_Å": {"Y105–O119": 2.22}, "bonded_neighbours_Å": {"Y105": "O86 2.20, O119 2.22, O81 2.28, O89 2.33, F116 2.29, F122 2.38", "O119": "Y100 2.16, Y98 2.21, Y105 2.22"}, "bader_charges_e": {"Y105": 2.27, "O119": -1.42}, "gap_eV": {"r²SCAN+rVV10": 3.57, "HSE06-D3(BJ)": 4.44}, "band_edges_from_the_vacuum_eV": {"r²SCAN+rVV10": {"highest_filled": -5.62, "lowest_empty": -2.05}, "HSE06-D3(BJ)": {"highest_filled": -6.3, "lowest_empty": -1.87}}, "dipole_e_Å": 0.09}, {"state": "the arriving gas", "is": "a molecule of HF", "lengths_Å": {"F130–H131": 0.92}, "stiff_vibrations_per_cm": [4055], "bonded_neighbours_Å": {"F130": "H131 0.92", "H131": "F130 0.92"}, "bader_charges_e": {"F130": -0.77, "H131": 0.77}, "homo_lumo_gap_eV": {"r²SCAN+rVV10": 9.72, "HSE06-D3(BJ)": 10.73}}, {"state": "the adsorbed complex", "is": "a minimum off the path, the lowest that was found with the gas whole, which may lie at another site", "energy_eV": -0.9, "lengths_Å": {"F130–H131": 0.99, "F130–Y107": 2.4, "H131–F125": 1.38}, "stiff_vibrations_per_cm": [2704], "bonded_neighbours_Å": {"Y107": "O109 2.17, O78 2.20, O111 2.25, O89 2.28, F130 2.40, F129 2.43, F116 2.45", "F125": "Y106 2.34, Y99 2.39", "F130": "H131 0.99, Y107 2.40", "H131": "F130 0.99"}, "bader_charges_e": {"Y107": 2.25, "F125": -0.82, "F130": -0.82, "H131": 0.78, "sum over the atoms from the gas": -0.04}, "gap_eV": {"r²SCAN+rVV10": 3.58, "HSE06-D3(BJ)": 4.45}, "dipole_e_Å": -0.07, "other_bonds_since_the_reactants": "Y107–F130 formed, and Y107–F125 parted"}, {"state": "the path's start", "is": "no minimum, but the point from which DFT's free relaxation began, as the potential's search placed it", "energy_eV": -0.21, "lengths_Å": {"Y105–F130": 4.04, "F130–H131": 0.93, "O119–H131": 2.68, "Y105–O119": 2.24}}, {"state": "the path's end", "is": "a minimum", "energy_eV": -1.62, "lengths_Å": {"Y105–F130": 2.09, "F130–H131": 1.68, "O119–H131": 0.98, "Y105–O119": 2.63}, "stiff_vibrations_per_cm": [3370], "bonded_neighbours_Å": {"Y105": "F130 2.09, F116 2.32, F122 2.40, O86 2.25, O89 2.29, O81 2.37, O119 2.63", "O119": "H131 0.98, Y100 2.25, Y98 2.29, Y105 2.63", "F130": "Y105 2.09", "H131": "O119 0.98"}, "bader_charges_e": {"Y105": 2.28, "O119": -1.44, "F130": -0.79, "H131": 0.68, "sum over the atoms from the gas": -0.11}, "gap_eV": {"r²SCAN+rVV10": 3.55, "HSE06-D3(BJ)": 4.43}, "dipole_e_Å": -0.26}]}, "structures": {"about": "Positions in Å of the reacting groups and the atoms that hold them, with the vacuum along +z. The minima and saddles are r²SCAN+rVV10's. The slab is periodic in its plane, so two bonded atoms may be printed a cell apart.", "the path's start": "O81 1.93 1.21 12.17; O86 0.20 4.27 12.30; O89 3.56 4.27 12.38; Y98 -1.70 3.15 12.93; Y100 0.02 0.13 12.96; Y105 1.77 3.15 13.36; F116 3.64 2.12 14.20; O119 -0.07 2.05 14.00; F122 1.85 5.36 14.22; F130 0.92 2.72 17.28; H131 0.39 2.34 16.62", "the path's end": "O81 1.87 1.18 12.22; O86 0.16 4.21 12.36; O89 3.58 4.29 12.41; Y98 -1.78 3.17 12.88; Y100 0.01 0.02 12.88; Y105 1.85 3.21 13.46; F116 3.75 2.06 14.11; O119 -0.34 1.88 14.10; F122 1.85 5.50 14.14; F130 1.42 3.03 15.49; H131 0.09 2.17 14.94"}, "notes_on_the_results": {"doubts": ["The ending has many forms. This is the lowest that a search found in this cell, and an adsorbate may bring about a lower one. The slab's highest filled level lies in its lower half, about 0.6 eV inside the upper half's gap. The slab's lowest empty level lies in its lower half, about 0.6 eV inside the upper half's gap."]}, "run_times": ["search for the step's paths with the learned potential PET-MAD and D3(BJ) (131 atoms): 2,351 s on 16 vCPUs (AMD EPYC).", "starts for a second search with the learned potential PET-MAD and D3(BJ) (131 atoms): 369 s on 8 vCPUs (AMD EPYC).", "searches for saddles and their ends with a learned potential, and not DFT (131 atoms): 191 s on one shared H100.", "single points on a second search's paths with the learned potential PET-MAD and D3(BJ) (131 atoms): 192 s on 4 vCPUs (AMD EPYC).", "r²SCAN+rVV10 relaxation in VASP, with the learned potential PET-MAD choosing the steps, 6 runs (129 to 131 atoms): 928 to 2,178 s each on 32 vCPUs (AMD EPYC, Intel Xeon).", "r²SCAN+rVV10 single point in VASP, after a rough start in RPBE, 8 runs (129 to 131 atoms): 600 to 932 s each on 32 vCPUs (AMD EPYC, Intel Xeon).", "r²SCAN+rVV10 relaxation of a molecule in VASP, with the learned potential PET-MAD choosing the steps (2 atoms): 112 s on 8 vCPUs (AMD EPYC).", "r²SCAN+rVV10 single point of a molecule in VASP, after a rough start in RPBE (2 atoms): 94 s on 8 vCPUs (AMD EPYC).", "r²SCAN+rVV10 search for saddles and their ends in VASP, with the learned potential PET-MAD choosing the steps (131 atoms): 2,757 s on 32 vCPUs (AMD EPYC).", "search for the lowest product with the learned potential PET-MAD and D3(BJ) (131 atoms): 531 s on 16 vCPUs (AMD EPYC).", "rev-vdW-DF2 single point of a molecule in VASP, after a rough start in RPBE (2 atoms): 34 s on 8 vCPUs (AMD EPYC).", "RPBE single point of a molecule in VASP, after a rough start in RPBE (2 atoms): 20 s on 8 vCPUs (AMD EPYC).", "HSE06-D3(BJ) single point of a molecule in VASP, after a rough start in RPBE (2 atoms): 30 s on 8 vCPUs (AMD EPYC).", "rev-vdW-DF2 single point in VASP, after a rough start in RPBE, 3 runs (129 to 131 atoms): 655 to 850 s each on 16 vCPUs (AMD EPYC, Intel Xeon).", "RPBE single point in VASP, after a rough start in RPBE, 3 runs (129 to 131 atoms): 480 to 722 s each on 16 vCPUs (AMD EPYC, Intel Xeon).", "HSE06-D3(BJ) single point in VASP, after a rough start in RPBE, 3 runs (129 to 131 atoms): 1,558 to 2,810 s each on 32 vCPUs (AMD EPYC).", "r²SCAN+rVV10 force constants by finite differences in VASP, 3 runs (129 to 131 atoms): 11,704 to 21,556 s each on 32 vCPUs (AMD EPYC).", "r²SCAN+rVV10 force constants by finite differences in VASP (2 atoms): 263 s on 8 vCPUs (AMD EPYC)."]}